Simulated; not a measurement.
{"formula": "CsKI2", "space_group": "R-3m", "property": "spin–orbit splittings at the band edges", "method": {"name": "r²SCAN with spin–orbit coupling", "program": "dft", "known_error": "In our tests on 11 semiconductors with no atom heavier than tellurium, r²SCAN's split-off energies were typically 5% under the measured ones (in Carrier and Wei, arXiv:cond-mat/0403409), while its gaps are usually too narrow, and its spin splittings have had only one test against measurement (Sakano et al., arXiv:1205.3005)."}, "notes": ["The bands, and so the gap, were made self-consistent with spin–orbit coupling, with no atom moved.", "The crystal has an inversion, which with time reversal keeps every level twofold, so no band's spins are split.", "The remaining notes are on the crystal's structure and ground state.", "The gap of a halide in r²SCAN+rVV10 is typically 25 to 35% too narrow, by our tests.", "With spin–orbit coupling a gap in r²SCAN+rVV10 is usually too narrow, so it needn't be nearer the real one than the gap without."], "values": {"r²SCAN_gap_without_the_coupling_eV": 4.54, "r²SCAN_gap_with_the_coupling_eV": 4.24, "valence_top_at": "Γ", "conduction_bottom_at": "Γ", "valence_spin_splitting_meV": 0, "valence_spin_splitting_coefficient_α_eV_Å": 0, "conduction_spin_splitting_meV": 0, "conduction_spin_splitting_coefficient_α_eV_Å": 0}, "structure": {"cell": {"a": 5.151, "c": 25.747}, "sites": [["Cs", "3a", 0, 0, 0], ["K", "3b", 0, 0, 0.5], ["I", "6c", 0, 0, 0.2412]], "relaxed_in": "r²SCAN+rVV10", "starting_structure": "a calculated one from the Alexandria database"}, "ground_state": {"method": "r²SCAN+rVV10", "program": "dft", "energy_above_hull_meV_per_atom": 28, "magnetic_order": "none"}, "notes_on_the_results": {"notes": ["Without the coupling, the valence edge at Γ has three levels within 17 meV. With it, the second pair of levels there lies 14 meV lower than the first, and the third 399 meV lower. The closest fit to one threefold level has a split-off energy of 392 meV. That doesn't count as a value, since without the coupling another level lies 360 meV lower, and the coupling here may be strong enough to mingle the two.", "Without the coupling, the conduction edge isn't a threefold level that lies clear of the other bands, so it gets no split-off energy."]}, "run_times": {"this_property": ["r²SCAN single point, 2 runs (4 atoms): 4 s (49 k-points) and 8 s (196 k-points) on 4 vCPUs (Intel Xeon).", "r²SCAN single point with band energies, 2 runs (4 atoms, 49 k-points): 4 s (bands at 3 k-points) and 7 s (bands at 35 k-points) on 4 vCPUs (Intel Xeon).", "r²SCAN+SOC single point with band energies (4 atoms, 49 k-points, with a search for the band edges over many further k-points): 8 s on 16 vCPUs (Intel Xeon).", "Together these used 3.7 vCPU-minutes."]}}